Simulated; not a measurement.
{"formula": "CsNaFe2I8", "space_group": "P-3", "property": "altermagnetism and spin splitting", "method": {"name": "r²SCAN+U+rVV10 (U = 2.5 eV on Fe)", "program": "dft", "known_error": "Its classing of a given order agreed with a second analysis for all 137 antiferromagnets in our tests, so it is as sure as the calculated order and structure."}, "notes": ["The values leave out spin–orbit coupling.", "The remaining notes are on the crystal's structure and ground state.", "In our tests on five chlorides and bromides, the gap in r²SCAN with a U was up to 1.5 eV too narrow.", "With spin–orbit coupling a gap in r²SCAN+U+rVV10 is usually too narrow, so it needn't be nearer the real one than the gap without.", "r²SCAN+U+rVV10 can choose the wrong magnetic order, or give one to a crystal that really has none."], "caution": "The crystal's structure or ground state is in some doubt; see the notes after the results.", "structure": {"cell": {"a": 7.32, "c": 10.537}, "sites": [["Cs", "1a", 0, 0, 0], ["Na", "1b", 0, 0, 0.5], ["Fe", "2d", "1/3", "2/3", 0.246], ["I", "2d", "1/3", "2/3", 0.0038], ["I", "6g", -0.006, 0.3396, 0.3199]], "relaxed_in": "r²SCAN+U+rVV10 (U = 2.5 eV on Fe)", "starting_structure": "a calculated one from the Alexandria database"}, "values": {"is_altermagnet": false, "largest_spin_moment_within_a_sphere_μB": 3.83}, "ground_state": {"method": "r²SCAN+U+rVV10", "program": "dft", "energy_above_hull_meV_per_atom": 46, "magnetic_order": "antiferromagnetic"}, "notes_on_the_results": {"notes": ["In the calculated order, spins are opposed in 2/3 of the Fe–Fe pairs at 6.69 Å and in 2/3 at 6.82 Å. The real crystal's pattern can be another.", "It isn't an altermagnet, since a translation takes one spin's atoms to the other's, which makes the two spins' bands the same at every k-point. None of the orders that were searched is one.", "The remaining notes are on the crystal's structure and ground state.", "The ground state's band edges weren't searched for again with spin–orbit coupling, so its gap with that may be too wide."]}}